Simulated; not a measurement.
{"formula": "C5H8LiNO4", "space_group": "P1", "property": "effective masses", "method": {"name": "r²SCAN+rVV10 without spin–orbit coupling or phonons, as the bare bands' conductivity masses, averaged over each edge's carriers at 300 K", "program": "The DFT code and BoltzTraP2 26.3.1"}, "notes": ["A carrier's mass is the harmonic mean over directions.", "The distance to the next band is the least at one k-point, among the states within 0.1 eV of the edge.", "Values are capped at 50 mₑ. A heavier mass is only rough, and the interpolation's noise can make it far too light.", "Coordinates of k are in the reciprocal axes of the conventional cell.", "The remaining notes are on the crystal's structure and ground state.", "The gap in r²SCAN+rVV10 is typically 20 to 30% too narrow, by our tests."], "caution": "Some of these results are doubtful; see the notes after them.", "values": {"electron_mass_mₑ": 6.4, "electron_masses_by_direction_mₑ": {"at 29° from [11−1]": 3.9, "at 18° from [1−10]": 6.1, "at 22° from the normal to the ab plane": 22}, "electron_mass_within_layers_mₑ": 5.0, "electron_density_of_states_mass_mₑ": 6.5, "effective_density_of_conduction_states_at_300_K_per_cm3": 4.2e+20, "conduction_bottom_at": "zone-boundary point k = (−0.5, 0.5, 0.5)", "distance_to_the_next_conduction_band_eV": 0.07, "hole_mass_mₑ": 5.0, "hole_masses_by_direction_mₑ": {"at 9° from [1−10]": 2.2, "at 13° from [110]": 7.4, "at 2° from the normal to the ab plane": "over 50"}, "hole_mass_within_layers_mₑ": 3.4, "hole_density_of_states_mass_mₑ": 6.2, "effective_density_of_valence_states_at_300_K_per_cm3": 3.9e+20, "valence_top_at": "Γ", "distance_to_the_next_valence_band_eV": 0.07}, "structure": {"cell": {"a": 5.277, "b": 7.796, "c": 7.805, "alpha": 90.2, "beta": 106.76, "gamma": 95.83}, "sites": [["Li", "1a", 0.0015, 0.0018, -0.0043], ["Li", "1a", 0.2017, 0.5228, 0.4425], ["C", "1a", 0.1138, 0.8773, 0.3643], ["C", "1a", 0.181, 0.3556, 0.0857], ["C", "1a", 0.3327, 0.6692, 0.9114], ["C", "1a", 0.4161, 0.8572, 0.8875], ["C", "1a", 0.4639, 0.394, 0.0715], ["C", "1a", 0.5355, 0.587, 0.0595], ["C", "1a", 0.6825, 0.187, 0.5189], ["C", "1a", 0.7002, 0.3813, 0.5472], ["C", "1a", 0.8687, 0.9321, 0.4096], ["C", "1a", 0.9149, 0.1232, 0.4674], ["O", "1a", 0.0219, 0.2504, 0.971], ["O", "1a", 0.1254, 0.4325, 0.2078], ["O", "1a", 0.1667, 0.9427, 0.2313], ["O", "1a", 0.2351, 0.9592, 0.8536], ["O", "1a", 0.2493, 0.7747, 0.4682], ["O", "1a", 0.515, 0.44, 0.5948], ["O", "1a", 0.6535, 0.9041, 0.8979], ["O", "1a", 0.8899, 0.4762, 0.5181], ["N", "1a", 0.5006, 0.2954, 0.9189], ["N", "1a", 0.8088, 0.8225, 0.5521], ["H", "1a", 0.097, 0.1458, 0.5792], ["H", "1a", 0.1384, 0.6584, 0.9365], ["H", "1a", 0.3057, 0.6045, 0.7816], ["H", "1a", 0.3886, 0.1749, 0.8965], ["H", "1a", 0.4538, 0.3588, 0.7994], ["H", "1a", 0.495, 0.1498, 0.4143], ["H", "1a", 0.545, 0.646, 0.1887], ["H", "1a", 0.6015, 0.3501, 0.1925], ["H", "1a", 0.657, 0.1276, 0.6408], ["H", "1a", 0.6105, 0.8208, 0.5472], ["H", "1a", 0.7019, 0.2755, 0.9452], ["H", "1a", 0.734, 0.6094, 0.0418], ["H", "1a", 0.6957, 0.9113, 0.2912], ["H", "1a", 0.8421, 0.694, 0.5361], ["H", "1a", 0.9329, 0.8665, 0.676], ["H", "1a", 0.9511, 0.1958, 0.3558]], "relaxed_in": "r²SCAN+rVV10", "starting_structure": "a measured one from the Crystallography Open Database"}, "ground_state": {"method": "r²SCAN+rVV10", "program": "dft", "energy_above_hull_meV_per_atom": 85, "magnetic_order": "none"}, "notes_on_the_results": {"notes": ["Holes, whose edge lies at Γ: 2.20 mₑ at 9° from [1−10], 7.44 at 13° from [110] and 74 at 2° from the normal to the ab plane, with a harmonic mean of 4.98. Within the layers the mass runs from 2.20 mₑ at 9° from [1−10] to 7.45 at 13° from [110], with a harmonic mean of 3.39. Their density-of-states mass, with all bands and valleys, is 6.23 mₑ. At the edge's own wavevector, the next band lies 0.23 eV lower. Among the states within 0.1 eV of the edge, that vertical distance falls to about 0.07 eV."], "on_the_method": {"known_error": "We have no test on bands as narrow as its electrons' and holes', whose masses depend strongly on the functional, and whose real carriers often hop as small polarons."}}, "run_times": {"this_property": ["r²SCAN+rVV10 single point with band energies, 4 runs (38 atoms, 32 k-points): from 22 s (bands at 98 k-points) to 45 s (bands at 320 k-points) on 16 vCPUs (AMD EPYC), summing to 2.3 min.", "BoltzTraP2, band interpolation and Boltzmann transport (38 atoms, 10 bands, 368 irreducible k-points): 5 s on 4 vCPUs (Intel Xeon).", "Together these used 37 vCPU-minutes."]}}